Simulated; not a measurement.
{"step": "MoCp(CO)2(NO)* + H* → Mo(CO)2(NO)* + CpH*", "abbreviations": {"CpH": "cyclopentadiene, C5H6", "Cp": "cyclopentadienyl, C5H5"}, "face": "Mo(110)", "about": "Part of a network of reactions for the thermal atomic layer deposition of Mo on itself. The slab was cut from the crystal at rev-vdW-DF2's lattice (a = 3.149 Å), and is 6.7 Å thick, with its lowest 50% of atoms held. In rev-vdW-DF2's tests of this slab with Cl, CO and an adatom, a finer k-mesh than the energies' moved an energy of adsorption by up to 0.03 eV (1.5%), a wider cell (where the site was the same) by 0.02 eV (0.8%), and more held layers by 0.02 eV (0.9%), where the percentages are of those energies' mean size. ", "method": "Plane-wave PAW DFT in our DFT code. rev-vdW-DF2 made the structures and vibrations, from starts that learned potentials proposed, and r²SCAN+rVV10, optB88-vdW and RPBE are single points on those structures. optB88-vdW is close kin to rev-vdW-DF2, so their agreement shows little, and RPBE has no dispersion, so it binds large fragments too weakly. A star marks what is adsorbed. Each fragment is alone in its cell on a clean face, where a film that grows is crowded and rough. Energies are electronic, with no zero-point energy unless they say so. The slab is Mo100, with its lowest 50 atoms held, in a cell of 1.75 nm² by 25 Å, with a dipole correction. Its k-mesh is 2×2 shifted for structures and 3×3 for energies, which are extrapolated from a Gaussian smearing of 0.2 eV. Each energy had a search for lower electronic states. rev-vdW-DF2's also tested for a magnet, and the other methods have spin only where it found one. Wavenumbers are with the slab held still, so by the reduced mass the stretch of a bond to one of its atoms is too low, by up to about half where that atom is much the lighter. Reactants and products are each at their lowest found, and apart, from runs that aren't among those timed here. For a metal complex that any cycle doses, a whole silane, H2, O2, O3 and N2O, that is only among the forms in which it lands from the gas. Atoms count as bonded within 1.22 times the sum of their covalent radii plus 0.1 Å, and hollows of different stacking aren't told apart.", "search": "The learned potential PET-MAD began 64 scans, and refined the lowest. Another learned potential climbed from 32 copies of the lowest tops. DFT tried 2 of the lowest paths, and a lower one may exist. Moves between sites and conformers are taken to be faster than the step. One calculator jumped between all these structures, which is the likely cause of any warning on its trajectory's energy.", "known_errors": ["Against 15 barriers of small molecules on Ru, Rh, Ir and NiAl, derived from measurements (three are those of functionals that match molecular beams, one of them RPBE), the mean absolute error was 0.41 eV (46% of the mean size) in rev-vdW-DF2, 0.50 (55%) in r²SCAN+rVV10, 0.35 (39%) in optB88-vdW and 0.16 (18%) in RPBE. On average rev-vdW-DF2 put the 7 from the gas 0.56 eV (77%) too low, the 5 splittings on the surface 0.29 eV (31%) too low and the 3 recombinations 0.28 eV (22%) too high. In rev-vdW-DF2, 29 differences between them of over 0.2 eV (0.87 on average) were 58% off, and 86% had the right sign. So rev-vdW-DF2 missed our pass mark (0.2 eV and 25%, with differences under 50% off and 85% right in sign). RPBE met it. Trends between faces are barely tested. No measured case had a halogen, a precursor or a large ligand, or was on Mo or a silicide.", "In all 26 whole reactions that were checked against tabulated enthalpies (of metal halides, carbonyls and RuO₄), all four methods put the way from the gaseous precursor to the film too far uphill, by a mean 1.6 to 1.9 eV a molecule (47% to 57% of the mean size). Their spread doesn't show this error, and how it's shared among the steps is unknown.", "A random 162 steps were searched again on PET-MAD alone, about three times as hard and from another seed. In rev-vdW-DF2 its top was over 0.1 eV lower (about 14% of a typical barrier) in 24, and that much higher in 11. Only 10 of the lower ones were converged saddles that lead to the products, and those were at most 0.5 eV lower.", "As a test of the program alone, VASP made r²SCAN+rVV10 single points on the same structures for 1099 steps of smaller fragments without spin. Its barriers differed from our DFT code's by a mean 0.004 eV (0.6% of their mean size), and by at most 0.03."], "outcome": "On the lowest proposed path DFT couldn't converge this step's saddle, so the barrier is only an estimate, which may be too high or too low. The top is no stationary point: DFT relaxed it with its reacting coordinates held where PET-MAD's path was highest, and with springs on any other bond within the adsorbate that was about to part. Its distances from the slab were held too, as a first relaxation slid away from that point or was otherwise unsound. ", "reaction_energy_eV": {"rev-vdW-DF2": 0.87, "r²SCAN+rVV10": 0.86, "optB88-vdW": 0.96, "RPBE": 1.12, "range": "0.26 eV, 27% of their mean size (0.10 eV without RPBE)", "signs": "agree"}, "in_rev-vdW-DF2": {"apart": {"MoCp(CO)2(NO)*": "Mo to 3 Mo; C to 3 Mo (×2); O to 2 Mo (×2); O to 1 Mo; N to 3 Mo", "H*": "H to 3 Mo", "Mo(CO)2(NO)*": "Mo to 4 Mo; C to 3 Mo (×2); O to 1 Mo; N to 3 Mo; O to 2 Mo", "CpH*": "C to 1 Mo (×2); C to 2 Mo (×2)"}, "at_the_top": {"bonds_to_the_slab_Å": {"Mo1–Mo(s)": [2.56, 2.81, 2.93], "C2–Mo(s)": [2.39, 2.41], "C4–Mo(s)": [2.31], "C6–Mo(s)": [2.24, 2.41], "C8–Mo(s)": [2.31, 2.38], "C10–Mo(s)": [2.14], "C12–Mo(s)": [2.04, 2.38, 2.42, 2.56], "O13–Mo(s)": [2.26, 2.39], "C14–Mo(s)": [2.12, 2.32, 2.38], "O15–Mo(s)": [2.19], "N16–Mo(s)": [1.95, 2.3, 2.37], "O17–Mo(s)": [2.01, 2.11]}, "own_bonds_Å": {"C2–C4": 1.54, "C4–C6": 1.55, "C6–C8": 1.52, "C2–C10": 1.48, "C8–C10": 1.45, "Mo1–C12": 2.09, "C12–O13": 1.34, "Mo1–C14": 2.06, "C14–O15": 1.3, "Mo1–N16": 1.87, "N16–O17": 1.67}, "bader_charge_e": -4.19, "bader_charges_e": {"Mo1": 1.08, "C2": -0.32, "C4": -0.09, "C6": -0.38, "C8": -0.3, "C10": -0.18, "C12": -0.2, "O13": -1.09, "C14": -0.1, "O15": -1.08, "N16": -0.92, "O17": -0.83}, "work_function_eV": {"clean": 4.84, "with_it": 4.21}, "d_band_centre_of_the_bonded_atoms_when_clean_eV": -0.2, "largest_move_of_a_slab_atom_Å": 0.55, "wavenumbers_cm-1": "530i 18i 84 110 125 134 150 169 178 187 203 221 233 251 270 295 319 326 336 381 422 447 473 498 528 568 598 674 766 792 824 842 862 887 903 933 959 985 1030 1048 1102 1104 1175 1190 1219 1251 1269 1405 2832 2894 2919 2953 2999 3056", "structure_Å": "Mo1 0.00 0.00 2.27; C2 2.13 3.69 2.09; H3 3.01 3.27 2.60; C4 1.88 5.18 2.37; H5 1.93 5.37 3.46; C6 0.44 5.40 1.87; H7 -0.02 6.29 2.33; C8 -0.24 4.06 2.13; H9 -1.19 3.99 2.67; C10 0.81 3.11 2.44; H11 0.72 2.53 3.37; C12 1.75 0.75 1.40; O13 2.98 0.89 1.92; C14 -1.55 1.22 1.68; O15 -2.40 2.03 2.22; N16 -0.38 -1.60 1.38; O17 0.57 -2.96 1.56; H18 2.63 5.88 1.97; Mo(s) -1.79 -0.18 0.11; Mo(s) 0.97 -0.43 -0.06; Mo(s) 0.22 2.35 0.54; Mo(s) 2.87 2.48 0.14; Mo(s) 1.97 4.96 0.07; Mo(s) -0.79 4.93 0.06; Mo(s) 3.73 -0.24 0.11; Mo(s) -2.75 2.42 0.10; Mo(s) -0.85 -2.90 0.01; Mo(s) 1.96 -2.94 0.10"}}, "notes": ["Whatever has over nine atoms other than H is in a wider cell than the rest. Each energy is taken against its own cell's clean slab."], "run_times": ["a search for a fragment's poses with the learned potential PET-MAD (117 atoms): 1,291 s on 16 vCPUs (AMD EPYC).", "a search for a step's saddles with the learned potential PET-MAD (118 atoms): 6,628 s on 16 vCPUs (AMD EPYC).", "rev-vdW-DF2 search for a saddle and its ends in our DFT code, with the learned potential PET-MAD choosing the steps (118 atoms): 4,800 s on 16 vCPUs (AMD EPYC).", "rev-vdW-DF2 relaxation of a slab in our DFT code (100 atoms): 112 s on 16 vCPUs (AMD EPYC).", "rev-vdW-DF2 single point on a slab in our DFT code, with a search for lower electronic states, 3 runs (100 to 118 atoms): 64 to 836 s each on 16 vCPUs (AMD EPYC).", "r²SCAN+rVV10 single point on a slab in our DFT code, with a search for lower electronic states, 2 runs (100 to 118 atoms): 253 to 440 s each on 16 vCPUs (AMD EPYC).", "optB88-vdW single point on a slab in our DFT code, with a search for lower electronic states, 2 runs (100 to 118 atoms): 78 to 172 s each on 16 vCPUs (AMD EPYC).", "RPBE single point on a slab in our DFT code, with a search for lower electronic states, 2 runs (100 to 118 atoms): 63 to 119 s each on 16 vCPUs (AMD EPYC).", "searches for saddles and their ends with a learned potential, and not DFT (118 atoms): 39 s on one shared H100.", "rev-vdW-DF2 relaxation of a held top in our DFT code, with the learned potential PET-MAD choosing the steps (118 atoms): 463 s on 16 vCPUs (AMD EPYC).", "rev-vdW-DF2 force constants of an adsorbate by finite differences in our DFT code, 3 runs (118 atoms): 1,686 to 2,095 s each on 16 vCPUs (AMD EPYC)."]}